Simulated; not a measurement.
{"formula": "Cs2Al2As2O7", "space_group": "Imm2", "property": "relaxed structure and formation energy", "method": {"name": "r²SCAN", "program": "dft", "known_error": "On oxides and halides in our tests, it missed measured formation enthalpies by 0.07 eV per atom and volumes by 1% on average. Its competing phases and elements may have used any of our builds. Put on one zero, their energies agreed within 0.13 meV per atom in nine of ten, but about one magnetic run in fifty ended in another state."}, "notes": ["A learned potential took the relaxation's first steps, and DFT finished it. No distortion of lower symmetry was looked for, except any that an order of spins or orbitals brings, so the crystal may be unstable against one.", "The hull is built from a list of measured and predicted phases of these elements, in the same method. Most of those were relaxed by a learned potential and then loosely by DFT, which in a few left the potential's cell as it was.", "A label such as Cs1 counts that element's sites, in the structure's order.", "The formation energy is relative to bcc Cs, fcc Al, black As (not its usual form) and O₂ molecules.", "Our list of phases has no other structure of this formula, so none was compared.", "The gap in r²SCAN is typically 20 to 30% too narrow, by our tests."], "values": {"formation_energy_eV_per_atom": -2.315, "energy_above_hull_meV_per_atom": 0, "cohesive_energy_eV_per_atom": 4.94, "band_gap_eV": 4.07, "gap_is_direct": false, "least_direct_gap_eV": 4.15, "density_g_per_cm3": 3.94, "volume_Å3_per_atom": 18.87, "magnetic_order": "none", "dimensions_of_bonding": 3, "is_polar": true, "nearest_neighbours_Å": {"Al–O": 1.72, "As–O": 1.76, "Cs–O": 3.05}, "neighbours": {"Cs1": "5 O (1 at 3.05 and 4 at 3.14 Å), 6 As (2 at 3.86 and 4 at 3.96 Å) and 2 Al at 3.96 Å [2 more O at 3.87 Å]", "Cs2": "14 O (8 at 3.20 to 3.35 and 6 at 3.85 to 3.94 Å) and 4 Al at 3.84 Å", "Al": "4 O (1 at 1.72 and 3 at 1.77 Å) [AlO₄ tetrahedron, angles 105 to 113°]", "As": "3 O (1 at 1.76 and 2 at 1.77 Å) and 3 Cs (1 at 3.86 and 2 at 3.96 Å)", "O1": "2 Al at 1.72 Å (142° apart) and 3 Cs (1 at 3.05 and 2 at 3.85 Å)", "O2": "1 As at 1.76 Å, 1 Al at 1.77 Å (As–O–Al 128°) and 2 Cs at 3.20 Å", "O3": "1 As at 1.77 Å, 1 Al at 1.77 Å (As–O–Al 129°) and 3 Cs (1 at 3.14, 1 at 3.35 and 1 at 3.94 Å)"}, "shortest_distances_of_other_pairs_Å": {"Al–Al": 3.26}, "lowest_mixture_of_other_formulas": [{"formula": "CsAsO2", "space_group": "Pbcm", "share_of_atoms": 0.615, "formation_energy_eV_per_atom": -1.622, "structure_is_by_analogy": true}, {"formula": "Al2O3", "space_group": "R-3c", "share_of_atoms": 0.385, "formation_energy_eV_per_atom": -3.308, "structure_is_from": "the Materials Project"}], "energy_above_that_mixture_meV_per_atom": -44}, "structure": {"cell": {"a": 5.485, "b": 10.058, "c": 8.894}, "sites": [["Cs", "2a", 0, 0, 0], ["Cs", "2b", 0, 0.5, 0.1463], ["Al", "4d", 0, 0.162, 0.406], ["As", "4d", 0, 0.2984, 0.7269], ["O", "2a", 0, 0, 0.3429], ["O", "4d", 0, 0.1608, 0.6049], ["O", "8e", 0.2433, 0.2464, 0.8437]], "relaxed_in": "r²SCAN", "before_relaxation": {"source": "a calculated one from the Materials Project", "space_group": "Imm2", "cell": {"a": 5.562, "b": 10.157, "c": 9.049}, "sites": [["Cs", "2a", 0, 0, 0], ["Cs", "2b", 0, 0.5, 0.1456], ["Al", "4d", 0, 0.162, 0.4069], ["As", "4d", 0, 0.3, 0.7282], ["O", "2a", 0, 0, 0.3444], ["O", "4d", 0, 0.1623, 0.6043], ["O", "8e", 0.244, 0.2465, 0.8448]]}}, "notes_on_the_results": {"notes": ["Through its 4 O, Al shares corners with 1 Al (Al–O–Al 142°) and 3 As. Through its 3 O, As shares corners with 3 Al. That count leaves out Cs.", "The relaxed crystal is itself among the listed phases, one from the Materials Project, and the Materials Project or the COD lists a sample in its space group.", "No moments survive from a start with parallel spins.", "The band gap is indirect, from the zone-boundary point k = (0.5, 0, 0.5) to a point near k = (0, 0, 0.8). The least direct gap lies at a point near k = (0, 0, 0.83). Here k is in the reciprocal axes of the conventional cell."]}, "run_times": {"relaxation_and_ground_state": ["r²SCAN single point, 2 runs (13 atoms): 14 s (45 k-points, spin-polarised) and 23 s (192 k-points) on 4 vCPUs (AMD EPYC).", "r²SCAN relaxation (13 atoms, 45 k-points, 5 steps): 17 s on 4 vCPUs (AMD EPYC).", "r²SCAN single point with band energies, 3 runs (13 atoms, 45 k-points): from 12 s (bands at 8 k-points) to 20 s (bands at 51 k-points) on 4 vCPUs (AMD EPYC), summing to 45 s.", "Together these used 6.6 vCPU-minutes."]}}